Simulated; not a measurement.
{"formula": "La4N3", "space_group": "R-3m", "property": "band gap", "method": {"name": "HSE06, without phonons or spin–orbit coupling", "program": "dft", "known_error": "In our tests HSE06 left no gap in two magnets that are measured to have one of about 1 eV or more."}, "notes": ["The calculation keeps the crystal's symmetry, so it could miss a gap that needs orbitals or charges to order, or atoms to pair."], "caution": "The crystal's structure or ground state is in some doubt; see the notes after the results.", "structure": {"cell": {"a": 3.724, "c": 38.005}, "sites": [["La", "6c", 0, 0, 0.1163], ["La", "6c", 0, 0, 0.3719], ["N", "3a", 0, 0, 0], ["N", "6c", 0, 0, 0.2484]], "relaxed_in": "r²SCAN+rVV10", "starting_structure": "a calculated one, made by putting other elements into a structure from the Materials Project or the Crystallography Open Database and relaxing it with the learned potential PET-OMat"}, "values": {"band_gap_eV": 0.0}, "ground_state": {"method": "r²SCAN+rVV10", "program": "dft", "energy_above_hull_meV_per_atom": 0, "band_gap_eV": 0.0, "magnetic_order": "ferromagnetic", "kind_of_order_is_decided_in_this_method": false}, "notes_on_the_results": {"notes": ["Neither spin has a gap at the Fermi level in HSE06.", "The remaining notes are on the crystal's structure and ground state.", "The magnetic order is undecided, since no order with opposed spins was tried. DFT often gives a metal weak moments that the real one lacks, so this one's may not be real."]}, "run_times": {"this_property": ["HSE06 single point with band energies (7 atoms, 98 k-points, bands at 9 k-points, spin-polarised): 6.1 min on 16 vCPUs (AMD EPYC)."]}}